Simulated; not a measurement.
{"formula": "Ag4AlSn", "space_group": "P4/mmm", "property": "relaxed structure and formation energy", "method": {"name": "r²SCAN", "program": "dft", "known_error": "On alloys and other crystals with few anions or none in our tests, it missed measured formation enthalpies by 0.05 eV per atom and volumes by 1.5% on average. Its competing phases and elements may have used any of our builds. Put on one zero, their energies agreed within 0.13 meV per atom in nine of ten, but about one magnetic run in fifty ended in another state."}, "notes": ["The values with spin–orbit coupling rest on a further run, with no atom moved. All the others leave it out.", "The hull is built from a list of measured and predicted phases of these elements, in the same method. Most of those were relaxed by a learned potential and then loosely by DFT, which in a few left the potential's cell as it was.", "In our tests the cohesive energies of 22 transition metals missed by 0.4 eV per atom on average, and a compound carries its elements' errors in proportion.", "The states at the Fermi level are averaged over about 0.1 eV.", "A label such as Ag1 counts that element's sites, in the structure's order.", "The formation energy is relative to fcc Ag, fcc Al and grey Sn.", "Our list of phases has no other structure of this formula, so none was compared.", "r²SCAN puts grey tin, the reference for Sn, about 0.1 eV per atom too far below white tin, the metal (against the real difference in Mehl et al., arXiv:2010.07168). So a metal's formation energy can be about 0.1 eV too high for each Sn atom, as our fit to measured intermetallics also finds, with a wide scatter. That changes its energy above the hull only where elemental Sn is a competing phase."], "values": {"formation_energy_eV_per_atom": 0.04, "energy_above_hull_meV_per_atom": 92, "cohesive_energy_eV_per_atom": 3.01, "band_gap_eV": 0.0, "states_at_fermi_level_per_eV_per_atom": 0.21, "unenhanced_sommerfeld_coefficient_mJ_per_K2_per_mol_of_atoms": 0.5, "density_g_per_cm3": 8.77, "volume_Å3_per_atom": 18.21, "magnetic_order": "none", "formation_energy_with_spin_orbit_eV_per_atom": 0.041, "band_gap_with_spin_orbit_eV": 0.0, "states_at_fermi_level_with_spin_orbit_per_eV_per_atom": 0.21, "dimensions_of_bonding": 3, "is_polar": false, "nearest_neighbours_Å": {"Ag–Al": 2.71, "Ag–Ag": 2.89, "Ag–Sn": 3.07}, "neighbours": {"Ag1": "8 Ag (4 at 2.89 and 4 at 3.17 Å) and 4 Sn at 3.07 Å", "Ag2": "4 Al at 2.71 Å and 9 Ag (4 at 2.89, 1 at 3.04 and 4 at 3.17 Å)", "Al": "8 Ag at 2.71 Å and 4 Al at 3.17 Å", "Sn": "8 Ag at 3.07 Å and 4 Sn at 3.17 Å [cuboctahedron]"}, "lowest_mixture_of_other_formulas": [{"formula": "Ag4Al", "space_group": "P2_13", "share_of_atoms": 0.833, "formation_energy_eV_per_atom": -0.062, "structure_is_by_analogy": true}, {"formula": "Sn", "share_of_atoms": 0.167}], "energy_above_that_mixture_meV_per_atom": 92}, "structure": {"cell": {"a": 3.172, "c": 10.86}, "sites": [["Ag", "2g", 0, 0, 0.3076], ["Ag", "2h", 0.5, 0.5, 0.14], ["Al", "1a", 0, 0, 0], ["Sn", "1d", 0.5, 0.5, 0.5]], "relaxed_in": "r²SCAN", "before_relaxation": {"source": "a calculated one from the Alexandria database", "space_group": "P4/mmm", "cell": {"a": 3.026, "c": 12.362}, "sites": [["Ag", "2g", 0, 0, 0.31], ["Ag", "2h", 0.5, 0.5, 0.1435], ["Al", "1a", 0, 0, 0], ["Sn", "1d", 0.5, 0.5, 0.5]]}}, "notes_on_the_results": {"notes": ["DFT reaches this structure both by itself and after a learned potential has taken the relaxation's first steps. No distortion of lower symmetry was looked for, except any that an order of spins or orbitals brings, so the crystal may be unstable against one.", "No lower state came from starting with parallel spins."]}, "run_times": {"relaxation_and_ground_state": ["The learned potential PET-MAD, first guess at the structure, which DFT may not use (6 atoms): 9 s on 4 vCPUs (AMD EPYC).", "r²SCAN single point, 6 runs (6 atoms): from 5 s (288 k-points, light settings) to 9 s (288 k-points, spin-polarised, light settings) on 4 vCPUs (AMD EPYC), summing to 44 s.", "r²SCAN relaxation, 4 runs (6 atoms): from 9 s (392 k-points, 4 steps) to 14 s (324 k-points, 8 steps) on 4 vCPUs (AMD EPYC), summing to 45 s.", "r²SCAN relaxation (6 atoms, 768 k-points, 5 steps): 8 s on 16 vCPUs (AMD EPYC).", "r²SCAN single point with band energies (6 atoms, 392 k-points, bands at 196 k-points): 17 s on 4 vCPUs (AMD EPYC).", "r²SCAN single point with density of states (6 atoms, 243 k-points, 1,944-point k-mesh for the density of states): 10 s on 4 vCPUs (AMD EPYC).", "r²SCAN+SOC single point with density of states (6 atoms, 243 k-points, 1,944-point k-mesh for the density of states): 14 s on 16 vCPUs (AMD EPYC).", "Together these used 14 vCPU-minutes."]}}